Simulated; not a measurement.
{"formula": "GeS", "space_group": "Pnma", "property": "an insulator's onset of absorption, refractive index and limiting solar efficiency", "method": {"name": "an absorption spectrum, starting from the crystal as relaxed in r²SCAN+rVV10", "program": "dft", "settings": {"gap": "G0W0", "wavelength": 589, "thickness": 500}, "run_in": "r²SCAN+rVV10", "by_quantity": ["optical gap: r²SCAN+rVV10 with independent particles and G₀W₀'s gap, where absorption reaches 1 per μm", "band gap: G₀W₀ from r²SCAN", "birefringence: r²SCAN+rVV10 with independent particles and G₀W₀'s gap, at long wavelengths; in size", "electronic permittivity: r²SCAN+rVV10 with independent particles and G₀W₀'s gap; a mean over directions", "refractive index: r²SCAN+rVV10 with independent particles and G₀W₀'s gap, at long wavelengths; a mean over directions"], "in_general": "Direct transitions are summed as independent particles, usually on r²SCAN's bands, and all are moved by one shift, to the chosen method's least direct gap. Excitons, local fields, phonons and spin–orbit coupling are left out. Abbe numbers are typically a quarter too high, and absorption near the edge is often only half the measured. The DFT code gives the shifted dielectric function and the gap's transitions, from few k-points, since it interpolates by k·p theory. Our own scripts work out the absorption, indices, Kane energy and a film's limiting efficiency under NREL's ASTM G173 spectrum.", "caveats": ["A shift to G₀W₀'s gap, with no excitons to draw the absorption back down, tends to make the index and its dispersion too low, most where the gap is wide."]}, "notes": ["Local fields would lower the index and the absorption most for light polarised perpendicular to its layers.", "A shift to G₀W₀'s gap, with no excitons to draw the absorption back down, tends to make the index and its dispersion too low, most where the gap is wide. Our tests of the index and the Abbe number were with HSE06's gap."], "structure": {"cell": {"a": 10.574, "b": 3.604, "c": 4.424}, "sites": [["Ge", "4c", 0.1244, 0.25, 0.1302], ["S", "4c", 0.3476, 0.25, 0.9902]], "relaxed_in": "r²SCAN+rVV10", "starting_structure": "a measured one from the Crystallography Open Database"}, "values": {"photon_energy_at_which_absorption_reaches_1_per_μm_in_eV": "2.5 (0.67 eV above the gap)", "height_of_the_onset_of_absorption_above_the_band_gap_in_eV": 0.67, "Kane_energy_of_the_transition_across_the_least_direct_gap_in_eV": 0.13, "spread_of_the_onset_of_absorption_between_polarisations_in_eV": 0.54, "absorption_coefficient_at_589_nm_in_per_μm": 0.34, "limiting_solar_efficiency_of_a_film_500_nm_thick_in_%": 13.4, "refractive_index_at_589_nm": 3.63, "refractive_index_at_589_nm_if_that_lies_below_the_direct_gap": null, "long-wave_refractive_index_by_independent_particles": 3.17, "electronic_permittivity_by_independent_particles": 10.07, "birefringence_at_589_nm": 0.153, "birefringence_at_589_nm_if_that_lies_below_the_direct_gap": null, "long-wave_birefringence_by_independent_particles": 0.064, "Abbe_number": null, "band_gap_by_G₀W₀_to_which_the_spectrum_is_moved_in_eV": 1.84}, "notes_on_the_results": {"notes": ["Optical spectrum by independent particles, in the DFT code with r²SCAN+rVV10, without excitons, local fields, phonons or spin–orbit coupling. Every transition is moved up by 0.55 eV, which makes the least direct gap the same as in G₀W₀ from r²SCAN, 1.84 eV. That is also its band gap.", "The transition across r²SCAN+rVV10's least direct gap, at Γ, is weak: its Kane energy 2|p|²/m is 0.13 eV, as a mean over polarisations (0.00 along a, 0.00 along b and 0.40 along c). The first one at that point whose mean Kane energy is 1 eV or more lies 0.95 eV higher.", "Averaged over polarisations, absorption reaches 1 per μm (10⁴ cm⁻¹) at 2.50 eV, which is 0.67 eV above the band gap of 1.84 eV, and 10 per μm at 2.61 eV. At 589 nm (2.10 eV) it is 0.34 per μm. Direct absorption that is under 1 per μm, but can still matter in a thick piece, begins at the least direct gap of 1.84 eV.", "Some polarisation reaches 1 per μm at 2.08 eV, and at 2.62 eV all of them do, a spread of 0.54 eV. By axis, it is first reached at 2.50 eV along a, 2.62 eV along b and 2.08 eV along c.", "Up to 9 eV, the mean ε₂ has a peak of 18 at 5.1 eV.", "With the ions held, the mean permittivity is 10.07 in the static limit, for a long-wave index of 3.17 and a birefringence of 0.064. At 589 nm the mean refractive index is 3.63 (3.72 along a, 3.60 along b and 3.57 along c), with a birefringence of 0.153. That photon's energy lies above the direct gap, so the index there is the real part of a complex one, and can change fast with the wavelength. The mean index rises by 0.7757 from 656 to 486 nm, for an Abbe number of 3.4, which doesn't count, since the crystal absorbs at or near those wavelengths.", "Sunlight (AM1.5G) offers 18.7 mA/cm² above the band gap of 1.84 eV, of which a film 500 nm thick on a mirror, with no reflection at its front, absorbs 9.6. With only the radiative loss of a perfect absorber with that gap, the film's efficiency would be 13.4%."]}, "run_times": {"this_calculation": ["G₀W₀@r²SCAN quasiparticle energies with their ground state, 2 runs (8 atoms, 423 bands, 100 eV screening cutoff): 8.7 min (96 k-points) and 8.8 min (64 k-points) on 16 vCPUs (Intel Xeon).", "G₀W₀@r²SCAN quasiparticle energies with their ground state, 4 runs (8 atoms, 6 k-points): from 20 s (423 bands, 100 eV screening cutoff) to 8.4 min (1,645 bands, 260 eV screening cutoff) on 4 vCPUs (Intel Xeon), summing to 11 min.", "r²SCAN+rVV10 single point with band energies (8 atoms, 60 k-points, bands at 39 k-points): 6 s on 4 vCPUs (Intel Xeon).", "r²SCAN+rVV10 single point with independent-particle optics, 2 runs (8 atoms, 100 k-points): 10 s (1 k-point for the optics, 12 empty bands) and 4.4 min (33 empty bands) on 4 vCPUs (Intel Xeon).", "Together these used 5.7 vCPU-hours."]}}